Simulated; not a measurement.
{"formula": "WNi9Ga2", "space_group": "P4/mmm", "property": "plasma frequency and Fermi velocity", "method": {"name": "r²SCAN", "program": "The DFT code and BoltzTraP2 26.3.1", "known_error": "In our tests on 28 metals, its plasma frequencies missed the measured ones by 13% in the median and were mostly too high, most of all in the magnets Fe and FeSn, at 1.7 and 2.6 times the measured."}, "notes": ["BoltzTraP2 interpolated the bands from 945 irreducible k-points. The sums over the Fermi surface are at 300 K, without spin–orbit coupling. The plasma frequency is Drude's, unscreened. All electrons are taken to have one mean free path λ, which isn't calculated. Correlations that make electrons heavier are left out."], "values": {"plasma_frequency_eV": 2.24, "rms_fermi_velocity_1e5_m_per_s": 3.14, "resistivity_times_mean_free_path_1e-16_ohm_m2": 34.4, "lowest_plasma_frequency_eV": 1.74, "highest_plasma_frequency_eV": 2.46, "resistivity_times_mean_free_path_along_best_axis_1e-16_ohm_m2": 28.5, "resistivity_times_mean_free_path_along_worst_axis_1e-16_ohm_m2": 58.5}, "structure": {"cell": {"a": 3.567, "c": 10.59}, "sites": [["W", "1a", 0, 0, 0], ["Ni", "1c", 0.5, 0.5, 0], ["Ni", "2e", 0, 0.5, 0.5], ["Ni", "2h", 0.5, 0.5, 0.3336], ["Ni", "4i", 0, 0.5, 0.166], ["Ga", "2g", 0, 0, 0.3391]], "relaxed_in": "r²SCAN", "starting_structure": "a calculated one, made by putting other elements into a structure from the Materials Project or the Crystallography Open Database and relaxing it with the learned potential PET-OMat"}, "ground_state": {"method": "r²SCAN", "program": "dft", "energy_above_hull_meV_per_atom": 0, "magnetic_order": "none"}, "notes_on_the_results": {"notes": ["The plasma frequency is 2.46 eV in the ab plane and 1.74 along c, with a root mean square of 2.24. On their own k-mesh, these sums have 0.22 states per eV and atom at the Fermi level.", "The resistivity times λ is 28.5 × 10⁻¹⁶ Ω m² in the ab plane and 58.5 along c, with a harmonic mean of 34.4."]}, "run_times": {"this_property": ["r²SCAN single point with band energies (12 atoms, 324 k-points, bands at 60 k-points): 19 s on 4 vCPUs (AMD EPYC).", "r²SCAN single point with band energies, 7 runs (12 atoms, 324 k-points): from 11 s (bands at 164 k-points) to 23 s (bands at 320 k-points) on 16 vCPUs (AMD EPYC), summing to 2.0 min.", "BoltzTraP2, band interpolation and Boltzmann transport, 4 runs (12 atoms, 11 bands): from 4 s (60 irreducible k-points) to 9 s (945 irreducible k-points) on 4 vCPUs (AMD EPYC), summing to 22 s.", "Together these used 35 vCPU-minutes."]}}